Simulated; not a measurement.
{"formula": "SrZrIr2Al", "space_group": "I-4m2", "property": "Bader charges", "method": {"name": "r²SCAN, with Bader's analysis of the density", "program": "our DFT code", "known_error": "In our tests on over 100 crystals, our DFT code's and VASP's mean charges of an element differed by 0.01 e in the median, and by about 0.3 e at most, in perchlorates, where our DFT code's match a calculation with all the electrons."}, "notes": ["A Bader charge is not an oxidation state: in a salt it's usually smaller, and in an alloy it also counts how the atoms share the space.", "Our own script averages the atoms' charges, and gives any maximum of the density on a bond between two like atoms of a non-metal or metalloid to those atoms.", "Electrons between the atoms, as in an electride, count as an atom's unless the density has a maximum there.", "The values leave out spin–orbit coupling."], "structure": {"cell": {"a": 4.297, "c": 11.367}, "sites": [["Sr", "2a", 0, 0, 0], ["Zr", "2c", 0, 0.5, 0.25], ["Ir", "4e", 0, 0, 0.3851], ["Al", "2d", 0, 0.5, 0.75]], "relaxed_in": "r²SCAN", "starting_structure": "a calculated one from the Alexandria database"}, "values": {"mean_charges_e": {"Sr": 1.36, "Zr": 1.53, "Ir": -2.29, "Al": 1.68}, "mean_basin_volumes_Å3": {"Sr": 17.9, "Zr": 14.8, "Ir": 31.8, "Al": 8.6}}, "ground_state": {"method": "r²SCAN", "program": "our DFT code", "energy_above_hull_meV_per_atom": 35, "magnetic_order": "none"}, "run_times": {"this_property": ["Our DFT code, r²SCAN single point with Bader charges (5 atoms, 864 k-points): 20 s on 4 vCPUs (AMD EPYC)."]}}